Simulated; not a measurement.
{"formula": "Lu", "space_group": "P6_3/mmc", "property": "relaxed structure and ground state", "method": {"name": "RPBE", "program": "dft", "in_general": "The crystal is relaxed with density functional theory in a plane-wave PAW code, using RPBE, a GGA functional, with spin. DFT starts from a learned potential's guess (PET-MAD or PET-OMat) where that lies near the starting structure, and from the starting structure too where the guess goes far. A few collinear magnetic orders are tried wherever a moment survives, and the relaxation keeps the starting symmetry unless such an order lowers it. All this is at 0 K, for perfectly ordered crystals, without zero-point energy, spin–orbit coupling, a Hubbard U or long-range dispersion forces."}, "notes": ["This is the lowest state found from five collinear starts."], "structure": {"cell": {"a": 3.556, "c": 5.558}, "sites": [["Lu", "2c", "1/3", "2/3", 0.25]], "relaxed_in": "RPBE", "starting_structure": "a measured one from the Crystallography Open Database", "before_relaxation": {"space_group": "P6_3/mmc", "cell": {"a": 3.51, "c": 5.567}, "sites": [["Lu", "2c", "1/3", "2/3", 0.25]]}}, "values": {"volume_Å3_per_atom": 30.44, "density_g_per_cm3": 9.55, "formation_energy_eV_per_atom": 0.0, "band_gap_eV": 0.0, "magnetic_order": "none"}, "measured": ["Measured at an unlisted temperature: a = 3.510 Å and c = 5.567 Å (Harris and Raynor, Journal of the Less-Common Metals 17, 336, 1969; COD 1538083). The relaxed volume is 2.5% larger."], "notes_on_the_results": {"notes": ["Relaxed Lu: space group P6_3/mmc, 2 atoms in the primitive cell, 30.44 Å³ per atom, 9.55 g/cm³", "Neighbours: Lu has 12 Lu (6 at 3.46 and 6 at 3.56 Å) [anticuboctahedron].", "Formation energy: 0.000 eV per atom, from hcp Lu (space group P6_3/mmc).", "Magnetism: no moments.", "Band gap (RPBE): none, so it is a metal. The density of states at the Fermi level, averaged over about 0.1 eV, is 1.88 per eV per atom."]}, "run_times": {"this_calculation": ["RPBE single point, 7 runs: from 2 s (2 atoms, 1,152 k-points, light settings) to 39 s (4 atoms, 576 k-points, spin-polarised, light settings) on 4 vCPUs (AMD EPYC), summing to 2.1 min.", "RPBE relaxation, 4 runs (2 atoms): from 11 s (2,025 k-points, 5 steps) to 69 s (4,332 k-points, spin-polarised, 3 steps) on 4 vCPUs, summing to 2.6 min.", "RPBE single point with band energies (2 atoms, 847 k-points, bands at 259 k-points): 4 s on 4 vCPUs (AMD EPYC).", "Together these used 19 vCPU-minutes."]}}